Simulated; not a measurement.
{"material": "amorphous Al₅₈Si₄₂ oxide", "nominal_atomic_percent": {"Al": 21.4, "O": 63.1, "Si": 15.5}, "how_its_cells_were_made": "The learned potential PET-MAD-S 1.6 cooled 6 melts of about 102 atoms (starting temperature 3700 to 4200 K) at 81 to 92 K/ps, with its pressure corrected to DFT's, to 45% of their starting temperature, and then to 300 K in a few ps. VASP, in r²SCAN+rVV10 without spin, then relaxed each glass's atoms and volume at 0 K. Springs kept the hot anions from pairing. So fast a quench leaves more disorder than a real glass has, and the composition may really crystallise or unmix.", "cell": "Number 1 of 6. One cell's values scatter about the glass's.", "atoms_in_the_cell": {"Al": 22, "O": 65, "Si": 16}, "structure": {"method": "A learned potential's quench, last relaxed in r²SCAN+rVV10 by our DFT code.", "cubic_cell_side_angstrom": 10.791, "positions_angstrom": {"Al": [[3.24, 5.42, 5.7], [5.5, 7.24, 4.32], [4.46, 3.9, 0.83], [7.04, 9.29, 0.08], [5.59, 0.86, 10.38], [9.51, 5.53, 2.59], [10.7, 9.86, 9.03], [4.63, 8.04, 1.28], [3.0, 1.62, 0.94], [9.16, 2.66, 6.46], [9.17, 5.15, 7.75], [9.4, 2.64, 1.75], [0.57, 0.68, 1.78], [6.82, 6.0, 1.84], [1.1, 3.64, 0.6], [0.05, 7.5, 4.13], [2.83, 4.85, 9.02], [3.28, 7.39, 8.0], [7.0, 9.13, 2.86], [0.54, 6.32, 9.1], [5.67, 5.95, 9.8], [4.78, 10.17, 8.33]], "O": [[9.4, 2.14, 0.07], [7.08, 8.38, 6.89], [7.69, 5.95, 7.6], [9.24, 10.73, 9.4], [1.66, 0.67, 5.13], [4.25, 4.93, 10.18], [3.71, 7.1, 5.1], [5.33, 6.96, 8.34], [9.89, 7.42, 2.66], [3.11, 3.18, 8.47], [3.14, 8.43, 0.55], [7.32, 0.3, 0.39], [8.44, 2.04, 5.04], [9.59, 5.84, 9.42], [0.02, 9.81, 1.75], [10.39, 5.79, 4.29], [7.63, 7.79, 9.97], [6.94, 4.69, 9.91], [10.13, 7.77, 0.12], [10.77, 8.13, 8.43], [3.38, 5.63, 7.42], [4.8, 2.17, 0.58], [10.43, 4.21, 1.68], [1.63, 4.81, 5.46], [1.18, 4.63, 9.91], [8.48, 3.44, 8.02], [3.59, 0.16, 10.79], [3.92, 1.58, 3.94], [0.5, 10.15, 7.22], [7.86, 10.54, 3.44], [1.61, 7.78, 3.54], [4.43, 2.19, 6.29], [3.45, 9.12, 8.83], [1.26, 9.98, 10.07], [10.61, 1.8, 6.81], [4.98, 9.89, 6.68], [4.04, 4.28, 4.69], [2.8, 3.52, 1.28], [5.75, 3.48, 8.0], [5.98, 6.31, 5.71], [8.26, 8.92, 1.45], [6.78, 7.25, 3.04], [2.27, 0.61, 2.42], [2.24, 6.69, 9.25], [1.23, 1.82, 0.51], [7.44, 10.75, 5.99], [10.33, 1.61, 2.73], [0.06, 5.81, 7.31], [9.94, 10.69, 5.05], [6.04, 8.97, 4.51], [4.23, 7.57, 2.91], [10.51, 8.1, 5.69], [5.83, 9.29, 1.48], [7.7, 2.6, 2.07], [9.6, 4.29, 6.08], [3.3, 9.7, 4.17], [4.74, 1.13, 8.66], [7.14, 1.93, 9.51], [7.9, 4.9, 3.17], [5.9, 9.96, 9.64], [6.11, 2.93, 4.18], [8.43, 6.02, 1.04], [2.12, 8.04, 6.81], [5.66, 6.74, 0.61], [5.77, 4.47, 1.99]], "Si": [[9.84, 8.61, 1.51], [2.78, 0.44, 3.97], [4.42, 2.53, 7.86], [6.89, 3.6, 2.97], [7.08, 3.45, 8.89], [4.6, 2.79, 4.8], [0.3, 0.52, 5.99], [8.82, 6.85, 10.46], [0.62, 8.47, 6.94], [8.42, 0.45, 4.75], [6.51, 6.87, 7.11], [8.41, 1.06, 10.25], [2.79, 9.59, 10.31], [0.13, 5.16, 5.75], [3.08, 8.11, 3.97], [6.39, 9.55, 6.01]]}}, "density": {"method": "The volume that VASP's r²SCAN+rVV10 gave after the learned potential's quench.", "known_error": "It was 4% from the measured density (root mean square) in 45 oxide glasses and dense films.", "g_per_cm3": 2.75}, "thermal_conductivity": {"method": "Calculated by the harmonic theory of Allen and Feldman, in r²SCAN+rVV10 without spin, by our plane-wave PAW DFT code. That relaxed the cell's atoms again at its volume, to 0.003 eV/Å, and found its force constants by perturbation theory, at 500 eV and Γ. They were interpolated to 4×4×4 wavevectors, with the long-ranged forces of the Born charges. A mode's diffusivity sums its couplings to the others by the heat flux, and we gave that sum's delta function a Gaussian's standard deviation of 1.5 meV, which is four spacings of the lower half of the modes. The modes have Bose–Einstein statistics, and the structure is frozen at every temperature. Anharmonicity, the long free paths of sound waves, any electrons' heat and a film's interfaces are left out.", "known_error": "It usually reads low, and it failed its check on films. For about 55 bulk oxide glasses at room temperature, it gave a median 0.8 of the measured value, and 0.65 to 1.1 for eight in ten. About a quarter of those were measured as diffusivities, which we multiplied by our own heat capacities. For 19 oxide and nitride films the median was 0.8 too, but that range was 0.5 to 1.6, and it predicted the changes between one laboratory's films no better than assuming none. In–Zn and In–Ga–Zn oxides read 0.45 to 0.75, and no oxide of Hf or Zr could be checked. Other temperatures are nearly unchecked, and the cold values can be much lower still, as Si₃N₄'s was at 100 K.", "at_300_k_w_per_m_k": 1.1, "along_x_y_and_z_at_300_k_w_per_m_k": [1.14, 1.13, 1.03], "by_temperature_w_per_m_k": {"100 K": 0.47, "150 K": 0.703, "200 K": 0.878, "250 K": 1.01, "300 K": 1.1, "400 K": 1.23, "500 K": 1.31, "600 K": 1.36}}, "dielectric_response": {"method": "Perturbation theory in r²SCAN+rVV10 by our DFT code, on a shifted 2×2×2 mesh, with the ions' part from the harmonic modes at Γ. One soft mode can dominate that part in a cell.", "known_error": "These weren't themselves checked against measurements. In 356 oxide cells both constants were a median 2% above those of a method in VASP, whose static constant erred by about 25% against measured oxides. That one was 1.6 to 1.8 times too high for five of nine films with much La or Zr, and only 0.4 to 0.6 of the four highest measured constants, those of Nb₂O₅, SrTa₂O₆, LaLuO₃ and a bismuth borate.", "electronic_dielectric_constant": 2.53, "static_dielectric_constant": 5.93, "mean_born_charges_e": {"Al": 2.75, "O": -1.71, "Si": 3.18}}, "run_times": ["r²SCAN+rVV10 relaxation, perturbation theory with a field and Allen–Feldman sums in our DFT code (103 atoms): 377 s on 16 vCPUs (AMD EPYC)."]}